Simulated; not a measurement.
{"title": "InCH₃(g) + NH₂* → NH(InH(CH₃))*, at a surface Ga atom on otherwise H-covered GaN(0001)", "sort": "insertion in a surface bond", "process": "epitaxy on GaN from the vapour, or its doping, pretreatment or contamination", "equation": "InCH₃(g) + NH₂* → NH(InH(CH₃))*", "surface": "H-covered GaN(0001): the face that ends in Ga. Three top atoms in four bear H, except at the reacting site. The site is two neighbouring top atoms (Ga and Ga), of which the first bears NH₂ and the second H. The step takes place at the first of those two atoms. In the equation, * marks a group on the surface.", "molecules": ["monomethylindium"], "series": [{"series": "insertion in a surface bond, as the reaction changes (crystal: GaN; face: (0001); cover of the other sites: H; other atom's group: H; at a surface Ga atom, with one top atom in four uncovered)", "what_changes": "the reaction", "here": "InCH₃(g) + NH₂* → NH(InH(CH₃))*"}, {"series": "insertion in a surface bond, as the crystal changes (reaction: InCH₃(g) + NH₂* → NH(InH(CH₃))*; face: (0001); cover of the other sites: H; other atom's group: H)", "what_changes": "the crystal", "here": "GaN, at a surface Ga atom, with one top atom in four uncovered"}], "method": {"slab": "The slab has 8 atomic layers, and was built at the bulk's r²SCAN+rVV10 lattice constants. Its lowest two layers are held, as is the underside's ending of H on three dangling bonds in four and BF₃ on the fourth. The top's reconstruction and cover were chosen, and weren't tested against others. For this record DFT relaxed all but the 45 held atoms of the slab's 128 (Ga₄₈B₃N₄₉H₁₉F₉), in a periodic cell of 11.01 by 11.01 Å at 120° (1.05 nm²) that is 27.5 Å high.", "dft": "Plane-wave PAW DFT in our DFT code, with a cutoff of 570 eV (around which the plane waves fade out), a 2×2 mesh of k-points shifted from Γ by 0.5 and 0.5 of a step, Gaussian smearing of 0.02 eV and a dipole correction. Each gas is one molecule in a box, at the same cutoff. Structures were converged on r²SCAN+rVV10's own forces, to 0.03 eV/Å unless a doubt says otherwise, by our optimiser, in which a learned potential only chooses the next point. Each energy is then a single point with a search for lower electronic states, magnetic ones included. The values in HSE06-D3(BJ), rev-vdW-DF2, RPBE and ωB97M-V are such single points on r²SCAN+rVV10's structures, and not those methods' own minima or saddles. RPBE has no dispersion term, so can put a state that dispersion binds, as it does a large adsorbed molecule, far too high.", "search": "Paths were searched with the potential PET-MAD (PET-MAD-S 1.6, learned from r²SCAN without spin), with D3(BJ) added. From 2 choices of reacting atoms it relaxed 112 poses with the bonds half made, tried to climb from 19 of them to saddles, and drove the bonds from 26 other starts, and found 17 paths, repeats included. One of the lowest paths was then tried in DFT. Each saddle has a negative curvature in DFT, and was followed down on both sides. A lower path, or another reaction altogether, may exist. Any barrier between the gas and the path's start wasn't searched for in DFT.", "zero_point_terms": "They are harmonic, from the vibrations of 9 atoms at and around the reacting bonds, with all the others held. Each is for r²SCAN+rVV10's own states, and needn't suit a method whose value is between others.", "warnings": "The optimiser's points go through the program's interface for dynamics, which can warn of a trajectory's energy whenever the search jumps to an unrelated structure. A real change of electronic state at a given structure shows against its single point, and is then listed as a doubt."}, "known_errors": ["This sort of step hasn't been checked against measurements. Where 17 of our saddles' energies from the gas were set against experiments, mostly for small molecules on silicon and metals, r²SCAN+rVV10 was off by 0.38 eV on average (70% of their mean size), and too low in 16. On the same structures the error was 0.30 eV (55%) in rev-vdW-DF2, 0.28 eV (51%) in RPBE.", "In 94 random steps of this kind, a second search with two to four times the tries found a path more than 0.1 eV lower, or one with no barrier, in 6, where barriers averaged 1.0 eV. Six slower ones hadn't ended, and neither search can find a mechanism that wasn't among its routes.", "On our structures, mostly of non-metals, VASP's single points repeated 133 of r²SCAN+rVV10's barriers to 0.008 eV on average (1% of their mean size), and 159 reaction energies to 0.012 eV (1%). A finer k-mesh moved such values by under 0.01 eV on average (under 1%), and by 0.17 eV at most.", "Energies are electronic ones, extrapolated to no smearing, with no zero-point, thermal or entropy terms and no spin–orbit coupling. They hold for this slab and coverage, and the slab's size wasn't varied for this case."], "doubts": ["Some of these results are doubtful; see the notes after them."], "reacting_bonds": {"site_and_mechanism": "the In atom enters the N–H bond", "bonds_to_form": ["In129–N126", "In129–H127"], "bonds_to_break": ["N126–H127"]}, "outcome": "One saddle was found on the path.", "values": [{"quantity": "barrier", "definition": "The energy of the saddle less that of the path's start.", "eV": {"r²SCAN+rVV10": 3.0, "HSE06-D3(BJ)": 3.13, "rev-vdW-DF2": 2.9, "RPBE": 2.91, "ωB97M-V": 3.31}, "agreement": "The slab's 4 methods with dispersion span 0.41 eV, or 14% of r²SCAN+rVV10's value.", "zero_point_term_to_add_eV": {"r²SCAN+rVV10": -0.19}}, {"quantity": "saddle's energy from the gas", "definition": "The energy of the saddle less that of the reactants apart. It's negative where the saddle lies below the gas's level.", "eV": {"r²SCAN+rVV10": 0.24, "HSE06-D3(BJ)": 0.32, "rev-vdW-DF2": 0.57, "RPBE": 1.17, "ωB97M-V": 0.65}, "agreement": "The slab's 4 methods with dispersion agree on the sign, and span 0.41 eV, or 171% of r²SCAN+rVV10's value. RPBE, without dispersion, has the same sign as r²SCAN+rVV10.", "zero_point_term_to_add_eV": {"r²SCAN+rVV10": -0.11}}, {"quantity": "reverse barrier", "definition": "The energy of the saddle less that of the path's end.", "eV": {"r²SCAN+rVV10": 1.79, "HSE06-D3(BJ)": 1.84, "rev-vdW-DF2": 1.67, "RPBE": 1.69, "ωB97M-V": 2.02}, "agreement": "The slab's 4 methods with dispersion span 0.35 eV, or 20% of r²SCAN+rVV10's value.", "zero_point_term_to_add_eV": {"r²SCAN+rVV10": -0.05}}, {"quantity": "adsorption energy", "definition": "The energy of the path's start less that of the reactants apart. It's negative where the gas binds. The value includes a change of the surface's own, in which Ga1–N126 parted. Only places near the reacting sites were searched.", "eV": {"r²SCAN+rVV10": -2.76, "HSE06-D3(BJ)": -2.81, "rev-vdW-DF2": -2.33, "RPBE": -1.74, "ωB97M-V": -2.66}, "agreement": "The slab's 4 methods with dispersion agree on the sign, and span 0.48 eV, or 17% of r²SCAN+rVV10's value. RPBE, without dispersion, has the same sign as r²SCAN+rVV10.", "zero_point_term_to_add_eV": {"r²SCAN+rVV10": 0.08}}, {"quantity": "reaction energy", "definition": "The energy of the path's end less that of the reactants apart. It's negative where the step releases energy. The product is the minimum in which this path ends, and may not be the lowest.", "eV": {"r²SCAN+rVV10": -1.55, "HSE06-D3(BJ)": -1.51, "rev-vdW-DF2": -1.1, "RPBE": -0.52, "ωB97M-V": -1.36}, "agreement": "The slab's 4 methods with dispersion agree on the sign, and span 0.45 eV, or 29% of r²SCAN+rVV10's value. RPBE, without dispersion, has the same sign as r²SCAN+rVV10.", "zero_point_term_to_add_eV": {"r²SCAN+rVV10": -0.05}}], "rate_constants": {"about": "log₁₀ of rates in s⁻¹ over one saddle at one site, by harmonic transition-state theory. Each takes its method's energies, and r²SCAN+rVV10's quantum vibrations of the atoms that the zero-point terms cover, with those under 50 cm⁻¹ raised to that. The spread is that of the methods with dispersion. It isn't the whole error, since tunnelling, other paths, anharmonic motion and the other atoms' entropy are left out. None is given where a barrier is too low for the theory, or from a molecule that the method binds by under 3kT. They haven't been checked against measurements, and aren't rates of growth or etching.", "tables": [{"of": "From the gas over the saddle. It's for a free site and an ideal gas at 1 Torr, and holds while adsorbed molecules mostly desorb again. None is given where they would mostly fill the site.", "rates": [{"celsius": 900, "log10_per_second": {"r²SCAN+rVV10": null, "HSE06-D3(BJ)": null, "rev-vdW-DF2": 0.2, "RPBE": -2.4, "ωB97M-V": null}}, {"celsius": 1100, "log10_per_second": {"r²SCAN+rVV10": 1.8, "HSE06-D3(BJ)": 1.5, "rev-vdW-DF2": 0.6, "RPBE": -1.6, "ωB97M-V": 0.3}, "spread_in_decades": 1.5}]}, {"of": "From the path's start over the saddle. The molecule can desorb instead, so this doesn't rank gases by how readily they react.", "rates": [{"celsius": 700, "log10_per_second": {"r²SCAN+rVV10": -1.5, "HSE06-D3(BJ)": -2.2, "rev-vdW-DF2": -1.0, "RPBE": -1.0, "ωB97M-V": -3.1}, "spread_in_decades": 2.1}, {"celsius": 900, "log10_per_second": {"r²SCAN+rVV10": 1.1, "HSE06-D3(BJ)": 0.5, "rev-vdW-DF2": 1.5, "RPBE": 1.5, "ωB97M-V": -0.3}, "spread_in_decades": 1.8}, {"celsius": 1100, "log10_per_second": {"r²SCAN+rVV10": 2.9, "HSE06-D3(BJ)": 2.4, "rev-vdW-DF2": 3.2, "RPBE": 3.2, "ωB97M-V": 1.7}, "spread_in_decades": 1.5}]}, {"of": "Backwards from the path's end over the saddle.", "rates": [{"celsius": 700, "log10_per_second": {"r²SCAN+rVV10": 4.0, "HSE06-D3(BJ)": 3.8, "rev-vdW-DF2": 4.6, "RPBE": 4.5, "ωB97M-V": 2.8}, "spread_in_decades": 1.8}, {"celsius": 900, "log10_per_second": {"r²SCAN+rVV10": 5.6, "HSE06-D3(BJ)": 5.4, "rev-vdW-DF2": 6.1, "RPBE": 6.0, "ωB97M-V": 4.6}, "spread_in_decades": 1.5}, {"celsius": 1100, "log10_per_second": {"r²SCAN+rVV10": 6.7, "HSE06-D3(BJ)": 6.5, "rev-vdW-DF2": 7.1, "RPBE": 7.1, "ωB97M-V": 5.9}, "spread_in_decades": 1.2}]}]}, "states": {"about": "All of these are r²SCAN+rVV10's, unless a key names another method. An atom's number is its place in the cell, and a bonded neighbour is any atom within about 1.3 times the sum of the covalent radii, which at a saddle can be a mere contact. Energies count from the surface before the step, with any arriving gas far away. An imaginary wavenumber is from DFT's curvature along a direction that the optimiser's model gave, so its size is a lower limit. Stiff vibrations are the harmonic ones above 1300 cm⁻¹, of the atoms around the reacting bonds alone. A slab's gap and edges are those of the whole thin slab at its k-points, surface states and underside included, so they aren't the material's own. Those points omit Γ, so they can overstate even the slab's gap, and serve only to compare states. Where a molecule has no bound empty level, its LUMO is a state of its box. The dipole is the whole cell's, and is positive where its positive end is on top.", "in_order": [{"state": "the surface before the step", "is": "a minimum", "lengths_Å": {"N126–H127": 1.02}, "stiff_vibrations_per_cm": [1543, 3430, 3526], "bonded_neighbours_Å": {"N126": "H128 1.02, H127 1.02, Ga6 2.08, Ga1 2.09", "H127": "N126 1.02"}, "bader_charges_e": {"N126": -1.3, "H127": 0.4}, "gap_eV": {"r²SCAN+rVV10": 3.23, "HSE06-D3(BJ)": 4.12}, "band_edges_from_the_vacuum_eV": {"r²SCAN+rVV10": {"highest_filled": -6.6, "lowest_empty": -3.37}, "HSE06-D3(BJ)": {"highest_filled": -7.12, "lowest_empty": -3.0}}, "dipole_e_Å": 0.96}, {"state": "the arriving gas", "is": "a molecule of InCH₃", "stiff_vibrations_per_cm": [1430, 1431, 2988, 3074, 3076], "bonded_neighbours_Å": {"In129": "C130 2.23"}, "bader_charges_e": {"In129": 0.51}, "homo_lumo_gap_eV": {"r²SCAN+rVV10": 2.76, "HSE06-D3(BJ)": 3.22}}, {"state": "the path's start", "is": "a minimum", "energy_eV": -2.76, "lengths_Å": {"In129–N126": 2.33, "In129–H127": 2.85, "N126–H127": 1.02}, "stiff_vibrations_per_cm": [1449, 1452, 1550, 3043, 3132, 3139, 3445, 3527], "bonded_neighbours_Å": {"N126": "H127 1.02, H128 1.02, Ga6 1.94, In129 2.33", "H127": "N126 1.02", "In129": "C130 2.15, N126 2.33, Ga1 2.60, Ga3 3.32"}, "bader_charges_e": {"N126": -1.3, "H127": 0.39, "In129": 0.89, "sum over the atoms from the gas": 0.55}, "gap_eV": {"r²SCAN+rVV10": 2.77, "HSE06-D3(BJ)": 3.48}, "dipole_e_Å": 1.15, "other_bonds_since_the_reactants": "Ga1–In129 and Ga3–In129 formed, and Ga1–N126 parted"}, {"state": "the saddle", "is": "a saddle", "energy_eV": 0.24, "lengths_Å": {"In129–N126": 2.15, "In129–H127": 1.9, "N126–H127": 1.6}, "angles_deg": {"H127–N126–In129": 59, "N126–H127–In129": 75}, "imaginary_wavenumber_per_cm": 1357, "stiff_vibrations_per_cm": [1448, 1453, 1481, 3059, 3150, 3159, 3491], "bonded_neighbours_Å": {"N126": "H128 1.02, Ga6 1.89, In129 2.15", "H127": "Ga1 1.88, In129 1.90", "In129": "H127 1.90, H125 1.95, C130 2.13, N126 2.15"}, "bader_charges_e": {"N126": -1.37, "H127": -0.11, "In129": 1.26, "sum over the atoms from the gas": 0.99}, "gap_eV": {"r²SCAN+rVV10": 2.26, "HSE06-D3(BJ)": 2.96}, "dipole_e_Å": 1.26, "other_bonds_since_the_reactants": "Ga1–H127 and H125–In129 formed, and Ga1–N126 parted"}, {"state": "the path's end", "is": "a minimum", "energy_eV": -1.55, "lengths_Å": {"In129–N126": 2.03, "In129–H127": 2.05, "N126–H127": 3.18}, "stiff_vibrations_per_cm": [1449, 1451, 1618, 3059, 3152, 3157, 3487], "bonded_neighbours_Å": {"N126": "H128 1.02, Ga6 1.87, In129 2.03", "H127": "Ga1 1.64, In129 2.05", "In129": "H125 2.02, H127 2.05, N126 2.03, C130 2.13"}, "bader_charges_e": {"N126": -1.4, "H127": -0.46, "In129": 1.36, "sum over the atoms from the gas": 1.09}, "gap_eV": {"r²SCAN+rVV10": 3.0, "HSE06-D3(BJ)": 3.94}, "dipole_e_Å": 1.23, "other_bonds_since_the_reactants": "Ga1–H127 and H125–In129 formed, and Ga1–N126 parted"}]}, "structures": {"about": "Positions in Å of the reacting groups and the atoms that hold them, with the vacuum along +z. The slab is periodic in its plane, so two bonded atoms may be printed a cell apart. The minima and saddles are r²SCAN+rVV10's.", "the path's start": "Ga1 3.66 0.00 16.47; Ga3 0.95 1.56 16.41; Ga6 3.67 3.15 16.39; H125 1.08 1.51 18.02; N126 3.60 3.03 18.32; H127 4.49 3.29 18.74; H128 2.90 3.66 18.72; In129 3.07 0.82 18.86; C130 2.54 0.92 20.94; H131 1.77 0.19 21.16; H132 3.42 0.72 21.56; H133 2.17 1.92 21.17", "the saddle": "Ga1 3.68 0.04 16.47; Ga3 0.92 1.58 16.32; Ga6 3.68 3.13 16.46; H125 0.86 1.49 17.98; N126 3.67 2.68 18.30; H127 4.02 1.16 17.94; H128 4.24 3.24 18.93; In129 2.45 1.07 19.02; C130 1.94 0.46 21.00; H131 1.19 -0.33 20.94; H132 2.83 0.09 21.50; H133 1.53 1.31 21.54", "the path's end": "Ga1 3.67 0.00 16.36; Ga3 0.95 1.59 16.36; Ga6 3.67 3.18 16.45; H125 1.07 1.54 18.01; N126 3.54 3.24 18.31; H127 3.54 0.08 18.00; H128 4.44 3.46 18.75; In129 2.74 1.58 19.15; C130 2.18 0.55 20.92; H131 1.51 -0.26 20.64; H132 3.07 0.14 21.39; H133 1.68 1.22 21.61"}, "notes_on_the_results": {"doubts": ["As relaxed, the surface differs from the surface as it was built and described: it has gained 1 Ga–N bond.", "As the surface before the step was relaxed, Ga1–N126 formed, so it may differ from its description."]}, "run_times": ["relaxations with the learned potential PET-MAD and D3(BJ) (128 atoms): 127 s on 8 vCPUs (AMD EPYC).", "search for the step's paths with the learned potential PET-MAD and D3(BJ) (133 atoms): 3,106 s on 16 vCPUs (Intel Xeon).", "r²SCAN+rVV10 relaxation in our DFT code, with the learned potential PET-MAD choosing the steps, 2 runs (128 to 133 atoms): 205 to 246 s each on 16 vCPUs (AMD EPYC, AMD EPYC 9755).", "r²SCAN+rVV10 single point in our DFT code, with a search for lower electronic states, 5 runs (128 to 133 atoms): 144 to 356 s each on 16 vCPUs (AMD EPYC, Intel Xeon).", "r²SCAN+rVV10 relaxation of a molecule in our DFT code, with the learned potential PET-MAD choosing the steps (5 atoms): 23 s on 8 vCPUs (AMD EPYC).", "r²SCAN+rVV10 single point of a molecule in our DFT code, with a search for lower electronic states (5 atoms): 34 s on 8 vCPUs (AMD EPYC).", "r²SCAN+rVV10 search for saddles and their ends in our DFT code, with the learned potential PET-MAD choosing the steps (133 atoms): 2,370 s on 16 vCPUs (Intel Xeon).", "rev-vdW-DF2 single point of a molecule in our DFT code, with a search for lower electronic states (5 atoms): 37 s on 8 vCPUs (Intel Xeon).", "RPBE single point of a molecule in our DFT code, with a search for lower electronic states (5 atoms): 22 s on 8 vCPUs (Intel Xeon).", "HSE06-D3(BJ) single point of a molecule in our DFT code, with a search for lower electronic states (5 atoms): 44 s on 8 vCPUs (Intel Xeon).", "ωB97M-V single point of a molecule in our DFT code, with a search for lower electronic states (5 atoms): 108 s on 8 vCPUs (Intel Xeon).", "rev-vdW-DF2 single point in our DFT code, with a search for lower electronic states (128 atoms): 123 s on 16 vCPUs (AMD EPYC).", "RPBE single point in our DFT code, with a search for lower electronic states (128 atoms): 134 s on 16 vCPUs (AMD EPYC).", "HSE06-D3(BJ) single point in our DFT code, with a search for lower electronic states (128 atoms): 30 s on one H200.", "ωB97M-V single point in our DFT code, with a search for lower electronic states (128 atoms): 59 s on one H200.", "rev-vdW-DF2 single points on 3 structures in our DFT code, with a search for lower electronic states (133 atoms): 366 s on 16 vCPUs (AMD EPYC).", "RPBE single points on 3 structures in our DFT code, with a search for lower electronic states (133 atoms): 557 s on 16 vCPUs (Intel Xeon).", "HSE06-D3(BJ) single points on 3 structures in our DFT code, with a search for lower electronic states (133 atoms): 11,681 s on 16 vCPUs (Intel Xeon).", "a run of our DFT code that needed more memory (133 atoms): 2,849 s on 16 vCPUs (Intel Xeon).", "ωB97M-V single points on 3 structures in our DFT code, with a search for lower electronic states (133 atoms): 5,964 s on 32 vCPUs (AMD EPYC).", "r²SCAN+rVV10 force constants by finite differences in our DFT code, 4 runs (128 to 133 atoms): 488 to 1,788 s each on 16 vCPUs (AMD EPYC, Intel Xeon).", "r²SCAN+rVV10 force constants by finite differences in our DFT code (5 atoms): 134 s on 8 vCPUs (Intel Xeon)."]}